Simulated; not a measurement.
{"film": "TiAl", "face": "γ-TiAl(110)", "precursor": "Ti(C6H6)2", "co_reactants": ["AlCl3", "H2"], "abbreviations": {"C6H6": "benzene, C6H6"}, "about": "A calculated cycle of thermal atomic layer deposition (ALD), in growth on one face of the film itself, so it says nothing of nucleation on another material. Its values are calculated, and use a measurement only where they say so. The precursor and the process may never have been tried, and volatility wasn't calculated. * marks an adsorbed species, (g) a gas and (s) a solid. Formulas show which atoms are joined, and no multiple bonds.", "caveat": "In rev-vdW-DF2's tests of this slab with Cl, CO and an adatom, a finer k-mesh than the energies' moved an energy of adsorption by up to 0.02 eV (1.3%), a wider cell (where the site was the same) by 0.02 eV (1.4%), and more held layers by 0.09 eV (6.0%), where the percentages are of those energies' mean size. The film is taken to be this form of the crystal, though it may grow in another, or be amorphous. The clean slab has no moment in rev-vdW-DF2, but r²SCAN+rVV10 has a magnetic state that is 5 meV an atom lower, which isn't used.", "series": ["Thermal ALD on γ-TiAl(110) with AlCl3 and then H2, in which the metal's precursor changes", "Thermal ALD on γ-TiAl(110) from Ti(C6H6)2, in which the co-reactant changes", "Thermal ALD from Ti(C6H6)2 and AlCl3 and then H2, in which the film or its face changes"], "conditions": "Ti(C6H6)2 at 10 Pa for 2 s, then AlCl3 at 100 Pa for 10 s, then H2 at 100 Pa for 10 s, each followed by 5 s in vacuum. Single AlCl3 units are in equilibrium with larger molecules, which are taken to land as such units with no barrier.", "method": {"slab": "The slab was cut from the crystal at rev-vdW-DF2's lattice (a = 2.808, c = 4.064 Å), and is 8.4 Å thick, with its lowest 57% of atoms held and Al outermost. Its indices are those of the usual four-atom cell, whose a is √2 times that one. In rev-vdW-DF2 it had the lowest surface energy, by only 1 to 3%, of 8 endings of 5 low-index faces that aren't polar, each in its smallest cell, at chemical potentials midway between those of the film's equilibria with its two neighbouring solids.", "dft": "Plane-wave PAW DFT in our DFT code. Each adsorbed fragment and each step was calculated alone on a slab about 11 to 14 Å wide. Learned potentials proposed poses and paths, and rev-vdW-DF2 gave the structures and the adsorbates' harmonic vibrations. r²SCAN+rVV10, optB88-vdW and RPBE are single points on those. optB88-vdW is close kin to rev-vdW-DF2, so their agreement shows little. RPBE has no dispersion, and can leave a molecule unbound on those structures, which acts as a false barrier to its landing, so its kinetics means little for bulky precursors. r²SCAN+rVV10 would make this slab a magnet, so for states with a moment it ran without spin, and rev-vdW-DF2's change with spin was added. ", "network": "The steps were listed by rule: the loss of each ligand, the scissions of small fragments, chosen transfers of H and of ligands, and the ways to volatile products. A step outside that list may be faster. A metal complex or silane that any of our cycles doses is taken only in the pose in which it lands, even where a step makes it on the face. Some have a form that is lower by 0.2 to about 2 eV, so such a step can be far too slow. A larger ligand breaks down only by the one or two routes that a rough search with the learned potential PET-MAD found easiest, and takes H in one order. That choice matters: for one Ru precursor, adding other cycles' carbon fragments cut the growth 7 to 600 times, and the precursor's own deposition thousands of times. The co-reactant by itself runs on all this cycle's steps, which depend on the precursor's ligands, so its own deposit, and whether growth counts as self-limited, can differ greatly between cycles on one face.", "rates": "Harmonic transition-state theory, on the adsorbates' own modes less a saddle's lowest, with those under 50 cm⁻¹ raised to that, and ideal gases with their full entropy. There's no tunnelling, and equivalent paths count once. Diffusion and a molecule's landing in its adsorbed state are assumed to have no barrier. An atom joins or leaves a solid, with no barrier, as a bare adatom. On a flat face a lone one usually lies well above the solid, so the last ligand may leave more easily at a real step or island. A metal atom can also do so with one of the face's O, as at a kink, and in a further run with one halogen. Either can give etching, which may or may not be real. Where DFT's layers of a compound film's own elements, or of Al or Zn, gather into islands, atoms also pass straight between those and the solids, which can speed etching as well as growth, though a step's values are a lone adatom's. Other atoms first have to leave theirs.", "simulation": "Our own mean-field rate equations, with 15 sites a nm² and nothing fitted to measurements, ran from the clean face for up to 100 cycles. Residues can go on building up for thousands, so even a growth that isn't marked as still changing may later fall, or stop. By-products never return, one with a metal, Si or B but no C or H leaves no faster than its vapour pressure in that functional allows (where it isn't also a reactant, and the calculated solids and 100 Pa of O2 can make it up; RPBE's is often many powers of ten above the others', and can give false etching), and the face keeps its structure. In a cycle, residues stay on top and block the face, and a solid that their chemical potentials favour is only noted. The precursor was also run by itself, on the steps that all its cycles on this face share, and once more with its metal's carbides, nitrides, oxides and phosphides free to grow and one atomic layer of the film within reach. Any carbon of its own can also become graphite, with no barrier, in a third such run, and in no other. In those three its own O, and its N except on a nitride, are crowded as its other fragments are. No other solid has a surface of its own, so the model can miss the growth of an oxide that ends a real window. The cycles ended sooner only where they repeated exactly, or were very slow to integrate. Any others are marked as still changing if their deposit varied by over 5% plus 0.005 atoms a nm² in the last 30, unless they swing. A swing's mean can depend on the time steps. The metal and each calculated compound of the film's two elements can grow, with no barrier to nucleation or to mixing, though a bare metal atom reaches a compound only through its pure solid, and one atomic layer of the earlier film can react in each cycle, or in the whole of a reactant's run by itself. Many windows rest on that depth. Bare foreign adatoms that are under 1e-20 a site name no solid, unless the face also holds islands of them, or bare carbon chains.", "crowding": "A fragment's binding weakens as in DFT's layers of it, or of one with the same two or more atoms other than H, and steeply beyond the densest, which a small cell can make too sharp for a large ligand. Any other, and NH3, is raised by the layer's spreading pressure times its van der Waals footprint, and if it's volatile by at most its binding. Any attraction in DFT's layers is left out, unless single atoms gather into islands. A gas with a calculated vapour pressure counts as volatile above 1e-4 Pa, a sharp switch that can itself start or stop the growth. Only this cycle's own layers lend their curves, so another cycle on this face may crowd the same fragment differently. A molecule that may lie on top of the layer takes almost no room, so one that evaporates slowly can pile up past a layer. A metal complex's saddle is raised as its reactants are, and any other by the mean of its two sides. There are no hydrogen bonds between unlike species, so NH3 and H2O are hindered too much. In 5678 of our rev-vdW-DF2 calculations of a fragment or a saddle in a layer of another, made after this rule was chosen, the mean rise was 0.52 eV, and 0.80 eV by this rule, whose mean error was 0.50 eV (77% of the rises' mean size). 40% of those layers were of O, CO, Cl or F, and 75% on pure metals. A full layer can jam, since a step's products need their whole size in it, which can give a false lack of growth. Growth can be very sensitive to those sizes: making one residue 7% smaller cut one cycle's a hundredfold, and giving fragments that differ only in H their own sizes, in place of one, moved some onsets by over 200 K, in several functionals alike. The model also assumes that H crowds only H, that bare metal atoms crowd only each other, that a co-reactant's own O, N, halogen, Si, B, Al or Zn species crowd only each other (but for O beside a halide or oxide precursor), and that all the rest crowd each other. In DFT's layers those groups do crowd each other. The assumption stands in for a real layer's defects and for reactions on top of it, so the groups' amounts can add up to more than a real face holds. One further run has a single group. Where a layer was calculated in two cells, and its lone fragment binds more strongly in the wider one than in the narrower, that gain is left out, as is any smaller repulsion."}, "checks_against_measurements": ["This model missed our pass mark against published processes (70% of each outcome right, and temperatures within 50 K, better than guessing their median and 75% in order). So did an earlier version, whose cases guided its changes. It ran at its own doses, on flat faces, and is fitted to no case, but wasn't built blind to any. Growth counted, self-limited or not, at any temperature that the paper tried, unless one foreign solid stayed favoured. The figures are rev-vdW-DF2's. Its new cases are too few for a pass. Of 6 processes that grew the metal, it grew it in 3, but all of those are just old cases with one more dose. In 6 that grew an oxide or a nitride, it grew no metal, but nothing else either. For 7 precursors, its temperatures of decomposition were a mean 219 K from the published ones (42% of the absolute temperature; +162 K with its sign), or 120 K (23%; +40 K) if their carbon can become graphite, against 85 K for guessing their median. Many of the published ones are only upper bounds, and one is disputed. On the old cases, which are no test of the changes, it grew the metal in 19 of the 24 that did (RPBE in 4, and rev-vdW-DF2 in 2 if every adsorbate crowds every other), and wrongly in 3 of the 11 that didn't. It was off by 78 K (16%; +58 K) in 18 lowest reported temperatures of growth, against 47 K for guessing, and by 267 K (50%; +255 K) in 8 of decomposition, or 126 K (24%; +37 K) with graphite, against 86 K. Temperatures outside 50 to 650 °C count as those ends, and without graphite 9 of the 15 precursors didn't decompose below 650 °C. Most of the processes that grew the metal burn the ligands of Ru, Rh or Ir, and none confirms the model's growth from a chloride, or of a silicide or an aluminide.", "Against the tabulated enthalpies of 26 whole reactions of 12 precursors (halides, carbonyls and RuO₄), for each molecule of precursor, the mean absolute error was 1.57 eV (47% of the mean size) in rev-vdW-DF2, 1.59 (47%) in r²SCAN+rVV10, 1.94 (57%) in optB88-vdW and 1.76 (52%) in RPBE. Every one was too far uphill in every method, so the methods' spread doesn't show this error. VASP repeated three of them in all but RPBE, and was a further 0.05 to 0.36 eV uphill (2% to 13% of the error). In rev-vdW-DF2, 93 differences between them of over 0.3 eV (5.1 on average) were 15% off, and 95% had the right sign. So rev-vdW-DF2 missed our pass mark (0.5 eV and 15%). For 3 that burn two precursors' ligands, the mean absolute error was 5.53 eV (8.9% of the mean size) in rev-vdW-DF2, 4.46 (7.1%) in r²SCAN+rVV10, 5.67 (9.1%) in optB88-vdW and 4.88 (7.8%) in RPBE. So rev-vdW-DF2 missed our pass mark (the same).", "Against 15 barriers of small molecules on Ru, Rh, Ir and NiAl, derived from measurements (three are those of functionals that match molecular beams, one of them RPBE), the mean absolute error was 0.41 eV (46% of the mean size) in rev-vdW-DF2, 0.50 (55%) in r²SCAN+rVV10, 0.35 (39%) in optB88-vdW and 0.16 (18%) in RPBE. On average rev-vdW-DF2 put the 7 from the gas 0.56 eV (77%) too low, the 5 splittings on the surface 0.29 eV (31%) too low and the 3 recombinations 0.28 eV (22%) too high. In rev-vdW-DF2, 29 differences between them of over 0.2 eV (0.87 on average) were 58% off, and 86% had the right sign. So rev-vdW-DF2 missed our pass mark (0.2 eV and 25%, with differences under 50% off and 85% right in sign). RPBE met it. Trends between faces are barely tested. No measured case had a halogen, a precursor or a large ligand, or was on Mo or a silicide.", "Against 9 binding energies of H, O and small molecules on Ru, Rh and Ir, derived from measurements, the mean absolute error was 0.33 eV (29% of the mean size) in rev-vdW-DF2, 0.49 (43%) in r²SCAN+rVV10, 0.33 (29%) in optB88-vdW and 0.29 (25%) in RPBE. In rev-vdW-DF2, all of them were too strong. RPBE's error is mostly that of NH₃ and two alkanes, which it binds too weakly or not at all. In rev-vdW-DF2, 7 differences between them of over 0.2 eV (0.61 on average) were 25% off, and 100% had the right sign. So rev-vdW-DF2 missed our pass mark (0.2 eV and 25%, with differences under 50% off and 85% right in sign). Trends between faces are barely tested. No measured case had a halogen, a precursor or a large ligand, or was on Mo or a compound."], "this_network": {"fragments": 69, "steps": {"with a saddle": 81, "with no saddle on their lowest proposed path": 3, "dropped, since a fragment of theirs falls apart by itself": 1}, "layers": 11}, "how_steps_are_given": "Each functional's list is the reaction energy and the barrier (electronic, in eV), and log10 of the rate constant per second at 200, 300 and 400 °C. All are for the bare face, and count from reactants that lie apart, so crowding changes them. A rate is the constant times each reactant's coverage, and a landing's is for one site at its dose's pressure. The bonds and the prefactor are rev-vdW-DF2's, and the prefactor goes with the electronic barrier at 300 °C. The lists of fastest steps rank only scissions, chosen transfers and desorption, and not additions or most other reverse steps, which may be faster.", "cycle": {"simulation": "rev-vdW-DF2's at 400 °C", "outcome": "etching, with solid C favoured; a dose converts or removes nearly all of the main solid within reach, so the amounts may depend on that assumed depth", "route": "A closed route for one unit of film, which doesn't run at any useful rate. It's pieced together from the commonest steps in any of that simulation's cycles, with a preference for taking up a co-reactant and for ordinary by-products.", "net": {"reaction": "Ti(C6H6)2(g) + 1/2 [AlCl3]2(g) + 9/2 H2(g) → TiAl(s) + C6H6(g) + 3 C2H4(g) + 3 HCl(g)", "electronic energy, and free energy at 200, 300 and 400 °C with each gas at 1 bar, in eV": {"rev-vdW-DF2": [3.63, 2.78, 2.52, 2.27], "r²SCAN+rVV10": [3.73, 2.89, 2.62, 2.38], "optB88-vdW": [3.81, 2.96, 2.7, 2.45], "RPBE": [2.38, 1.53, 1.27, 1.02]}, "agreement": "The functionals agree on the sign at 300 °C, where they differ by up to 1.43 eV, or 63% of its mean size.", "by_other_methods": {"about": "Enthalpy at 298 K, partly from measurement. The gases and the solid's free atoms are in each method, in Gaussians, with rev-vdW-DF2's vibrations. The atoms condense by their elements' measured enthalpies of sublimation (CRC Handbook, 2000), and a compound forms from its elements in rev-vdW-DF2. It has no spin–orbit coupling, whose lowering of a heavy atom would put deposition further downhill. No rate or simulation uses it. Against the tabulated enthalpies of 12 reductions of gaseous halides and oxides by H₂, the mean absolute error was 0.46 eV (20% of the mean size) in ωB97M-V, 0.55 (23%) in ωB97M(2) and 0.35 (15%) in CCSD(T). So ωB97M-V missed our pass mark (0.5 eV and 15%). On the 26 reactions by which the slabs' methods were checked, the mean absolute error was 0.72 eV (21% of the mean size) in ωB97M-V, 0.85 (25%) in ωB97M(2) and 0.32 (9.4%) in CCSD(T). On the 3 that burn ligands, the mean absolute error was 1.68 eV (2.7% of the mean size) in ωB97M-V, 1.68 (2.7%) in ωB97M(2) and 0.32 (2.1%) in CCSD(T) (on the 1 that gave a value). No scored case had Rh or Ir.", "enthalpy_at_25_°C_eV": {"CCSD(T)": 3.87, "ωB97M-V": 2.91, "ωB97M(2)": 3.72}}}, "doses": [{"dose": "Ti(C6H6)2", "sum": "1/2 TiAl(s) + Ti(C6H6)2(g) → 1/2 Ti3Al(s) + C6H6(g) + 3 H2(g) + 6 C*", "steps": [{"step": "Ti(C6H6)2(g) → Ti(C6H6)2*", "rev-vdW-DF2": [-0.73, 0.0, 3.8, 3.7, 3.7], "r²SCAN+rVV10": [-0.75, 0.0, 3.8, 3.7, 3.7], "optB88-vdW": [-0.83, 0.0, 3.8, 3.7, 3.7], "RPBE": [0.14, 0.14, -2.1, -1.6, -1.2]}, {"step": "Ti(C6H6)2* → Ti(C6H6)* + C6H6*", "rev-vdW-DF2": [-1.5, 1.1, 0.8, 2.9, 4.3], "r²SCAN+rVV10": [-1.56, 1.14, 0.5, 2.6, 4.1], "optB88-vdW": [-1.52, 1.06, 1.3, 3.3, 4.7], "RPBE": [-1.4, 1.28, -1.0, 1.3, 3.0], "bonds_at_the_saddle": "Ti–C 2.26 Å", "log10_prefactor": 12.6}, {"step": "Ti(C6H6)* → Ti(cyclo[CCHCHCHCHCH])* + H*", "rev-vdW-DF2": [0.39, 1.83, -5.1, -2.0, 0.2], "r²SCAN+rVV10": [0.37, 1.9, -5.8, -2.6, -0.3], "optB88-vdW": [0.38, 1.87, -5.5, -2.4, -0.1], "RPBE": [0.55, 1.97, -6.6, -3.2, -0.8], "bonds_at_the_saddle": "C–H 1.71 Å", "log10_prefactor": 14.1}, {"step": "Ti(cyclo[CCHCHCHCHCH])* → Ti* + cyclo[CCHCHCHCHCH]*", "note": "Its lowest proposed path had no saddle. Any further barrier is the height of a pose on that path over the lowest one.", "rev-vdW-DF2": [1.77, 1.77, -4.7, -1.3, 1.1], "r²SCAN+rVV10": [1.97, 1.97, -6.9, -3.1, -0.4], "optB88-vdW": [1.68, 1.68, -3.8, -0.6, 1.7], "RPBE": [1.46, 1.46, -1.4, 1.4, 3.4], "log10_prefactor": 14.2}, {"step": "C6H6* → C6H6(g)", "rev-vdW-DF2": [0.48, 0.48, 10.5, 11.2, 11.6], "r²SCAN+rVV10": [0.5, 0.5, 10.3, 11.0, 11.5], "optB88-vdW": [0.56, 0.56, 9.6, 10.5, 11.1], "RPBE": [-0.19, 0.0, 13.0, 13.1, 13.1], "log10_prefactor": 15.4}, {"step": "cyclo[CCHCHCHCHCH]* → CHCHCHCHCHC*", "rev-vdW-DF2": [-0.39, 0.57, 7.2, 8.0, 8.5], "r²SCAN+rVV10": [-0.48, 0.56, 7.4, 8.1, 8.6], "optB88-vdW": [-0.28, 0.74, 5.4, 6.5, 7.2], "RPBE": [0.43, 1.39, -1.6, 0.7, 2.3], "bonds_at_the_saddle": "C–C 1.99 Å", "log10_prefactor": 13.0}, {"step": "CHCHCHCHCHC* → CHCHCHCHC* + CH*", "rev-vdW-DF2": [-0.81, 0.62, 6.7, 7.8, 8.6], "r²SCAN+rVV10": [-0.91, 0.64, 6.5, 7.6, 8.4], "optB88-vdW": [-0.81, 0.61, 6.8, 7.9, 8.7], "RPBE": [-0.74, 0.72, 5.7, 6.9, 7.9], "bonds_at_the_saddle": "C–C 2.16 Å", "log10_prefactor": 13.3}, {"step": "CHCHCHCHC* → CCHCHCHC* + H*", "rev-vdW-DF2": [-0.49, 0.34, 10.6, 11.0, 11.3], "r²SCAN+rVV10": [-0.54, 0.34, 10.5, 11.0, 11.3], "optB88-vdW": [-0.51, 0.36, 10.3, 10.8, 11.1], "RPBE": [-0.41, 0.38, 10.1, 10.7, 11.0], "bonds_at_the_saddle": "C–H 1.58 Å", "log10_prefactor": 14.0}, {"step": "CCHCHCHC* → CHCHC* + CHC*", "rev-vdW-DF2": [0.46, 1.47, -2.6, 0.0, 1.8], "r²SCAN+rVV10": [0.4, 1.5, -3.0, -0.3, 1.6], "optB88-vdW": [0.5, 1.47, -2.6, 0.0, 1.8], "RPBE": [0.7, 1.52, -3.2, -0.5, 1.4], "bonds_at_the_saddle": "C–C 2.06 Å", "log10_prefactor": 12.9}, {"step": "CHCHC* → CHC* + CH*", "rev-vdW-DF2": [-0.46, 0.46, 8.5, 9.3, 9.9], "r²SCAN+rVV10": [-0.55, 0.45, 8.5, 9.3, 9.9], "optB88-vdW": [-0.51, 0.45, 8.6, 9.4, 9.9], "RPBE": [-0.42, 0.53, 7.8, 8.7, 9.4], "bonds_at_the_saddle": "C–C 2.00 Å", "log10_prefactor": 13.3}, {"step": "CHC* → CH* + C*", "times": "2", "rev-vdW-DF2": [-0.14, 0.9, 4.2, 5.8, 6.9], "r²SCAN+rVV10": [-0.23, 0.98, 3.3, 5.0, 6.3], "optB88-vdW": [-0.2, 0.86, 4.6, 6.1, 7.2], "RPBE": [-0.04, 0.95, 3.6, 5.3, 6.5], "bonds_at_the_saddle": "C–C 2.08 Å", "log10_prefactor": 13.7}, {"step": "CH* → C* + H*", "times": "4", "rev-vdW-DF2": [-0.02, 1.17, 1.8, 3.8, 5.1], "r²SCAN+rVV10": [-0.05, 1.23, 1.2, 3.2, 4.7], "optB88-vdW": [-0.04, 1.19, 1.6, 3.6, 5.0], "RPBE": [0.1, 1.26, 0.8, 3.0, 4.5], "bonds_at_the_saddle": "C–H 1.67 Å", "log10_prefactor": 14.0}, {"step": "2 H* → H2*", "times": "3", "rev-vdW-DF2": [1.09, 1.64, -3.6, -0.4, 1.8], "r²SCAN+rVV10": [1.23, 1.78, -5.1, -1.7, 0.7], "optB88-vdW": [1.04, 1.61, -3.3, -0.1, 2.0], "RPBE": [0.81, 1.47, -1.8, 1.0, 3.1], "bonds_at_the_saddle": "H–H 0.78 Å", "log10_prefactor": 14.0}, {"step": "H2* → H2(g)", "times": "3", "rev-vdW-DF2": [0.05, 0.05, 11.7, 11.6, 11.5], "r²SCAN+rVV10": [0.04, 0.04, 11.8, 11.7, 11.6], "optB88-vdW": [0.06, 0.06, 11.6, 11.5, 11.5], "RPBE": [0.0, 0.0, 12.2, 12.0, 11.9], "log10_prefactor": 12.0}, {"step": "Ti* → Ti(s)", "reaction_energy_eV": {"rev-vdW-DF2": -0.58, "r²SCAN+rVV10": -0.61, "optB88-vdW": -0.57, "RPBE": -0.46}}, {"step": "3/2 TiAl(s) → 1/2 Ti3Al(s) + Al*", "times": "1/3", "reaction_energy_eV": {"rev-vdW-DF2": 0.91, "r²SCAN+rVV10": 1.05, "optB88-vdW": 0.88, "RPBE": 0.95}}, {"step": "3 Ti(s) + Al* → Ti3Al(s)", "times": "1/3", "reaction_energy_eV": {"rev-vdW-DF2": -1.37, "r²SCAN+rVV10": -1.55, "optB88-vdW": -1.34, "RPBE": -1.4}}]}, {"dose": "AlCl3", "sum": "1/2 Ti3Al(s) + 1/2 [AlCl3]2(g) → 3/2 TiAl(s) + 3 Cl*", "steps": [{"step": "[AlCl3]2(g) → 2 AlCl3*", "times": "1/2", "rev-vdW-DF2": [-2.74, 0.0, 4.6, 3.9, 2.5], "r²SCAN+rVV10": [-2.81, 0.0, 4.7, 4.5, 3.7], "optB88-vdW": [-2.7, 0.0, 4.7, 4.1, 2.8], "RPBE": [-1.53, 0.0, 2.6, 1.1, 0.0]}, {"step": "AlCl3* → AlCl2* + Cl*", "rev-vdW-DF2": [0.16, 0.22, 10.5, 10.9, 11.2], "r²SCAN+rVV10": [0.22, 0.28, 9.9, 10.4, 10.8], "optB88-vdW": [0.18, 0.23, 10.3, 10.8, 11.1], "RPBE": [0.14, 0.25, 10.2, 10.6, 11.0], "bonds_at_the_saddle": "Al–Cl 3.12 Å", "log10_prefactor": 12.8}, {"step": "AlCl2* → AlCl* + Cl*", "rev-vdW-DF2": [0.24, 0.32, 9.2, 9.8, 10.2], "r²SCAN+rVV10": [0.27, 0.36, 8.8, 9.5, 10.0], "optB88-vdW": [0.24, 0.3, 9.4, 10.0, 10.4], "RPBE": [0.21, 0.3, 9.4, 10.0, 10.4], "bonds_at_the_saddle": "Al–Cl 3.42 Å", "log10_prefactor": 12.6}, {"step": "AlCl* → Al* + Cl*", "rev-vdW-DF2": [0.84, 0.93, 2.5, 4.2, 5.4], "r²SCAN+rVV10": [1.01, 1.11, 0.6, 2.6, 4.1], "optB88-vdW": [0.84, 0.92, 2.6, 4.3, 5.5], "RPBE": [0.95, 1.04, 1.4, 3.3, 4.6], "bonds_at_the_saddle": "Al–Cl 3.69 Å", "log10_prefactor": 12.4}, {"step": "1/2 Ti3Al(s) + Al* → 3/2 TiAl(s)", "reaction_energy_eV": {"rev-vdW-DF2": -0.91, "r²SCAN+rVV10": -1.05, "optB88-vdW": -0.88, "RPBE": -0.95}}]}, {"dose": "H2", "sum": "15/2 H2(g) + 3 Cl* + 6 C* → 3 C2H4(g) + 3 HCl(g)", "steps": [{"step": "H2(g) → H2*", "times": "15/2", "rev-vdW-DF2": [-0.05, 0.0, 5.8, 5.7, 5.7], "r²SCAN+rVV10": [-0.04, 0.0, 5.8, 5.7, 5.7], "optB88-vdW": [-0.06, 0.0, 5.8, 5.7, 5.7], "RPBE": [0.0, 0.0, 5.8, 5.7, 5.7]}, {"step": "H2* → 2 H*", "times": "15/2", "rev-vdW-DF2": [-1.09, 0.55, 4.8, 5.8, 6.5], "r²SCAN+rVV10": [-1.23, 0.55, 4.8, 5.8, 6.5], "optB88-vdW": [-1.04, 0.57, 4.6, 5.6, 6.3], "RPBE": [-0.81, 0.66, 3.6, 4.8, 5.6], "bonds_at_the_saddle": "H–H 0.78 Å", "log10_prefactor": 10.6}, {"step": "Cl* + H* → HCl*", "times": "3", "rev-vdW-DF2": [1.65, 1.72, -4.4, -1.3, 0.9], "r²SCAN+rVV10": [1.74, 1.82, -5.5, -2.2, 0.2], "optB88-vdW": [1.68, 1.77, -5.0, -1.7, 0.5], "RPBE": [1.41, 1.58, -3.0, -0.1, 1.9], "bonds_at_the_saddle": "Cl–H 1.45 Å", "log10_prefactor": 13.8}, {"step": "HCl* → HCl(g)", "times": "3", "rev-vdW-DF2": [0.25, 0.25, 11.6, 11.9, 12.1], "r²SCAN+rVV10": [0.24, 0.24, 11.6, 12.0, 12.2], "optB88-vdW": [0.27, 0.27, 11.3, 11.7, 11.9], "RPBE": [0.03, 0.03, 13.0, 13.1, 13.1], "log10_prefactor": 14.1}, {"step": "C* + H* → CH*", "times": "3", "rev-vdW-DF2": [0.02, 1.19, 1.3, 3.4, 4.9], "r²SCAN+rVV10": [0.05, 1.28, 0.3, 2.6, 4.2], "optB88-vdW": [0.04, 1.23, 0.8, 3.0, 4.6], "RPBE": [-0.1, 1.15, 1.6, 3.7, 5.2], "bonds_at_the_saddle": "C–H 1.67 Å", "log10_prefactor": 13.8}, {"step": "CH* + C* → CHC*", "times": "3", "rev-vdW-DF2": [0.14, 1.03, 2.0, 3.9, 5.2], "r²SCAN+rVV10": [0.23, 1.22, 0.0, 2.3, 3.9], "optB88-vdW": [0.2, 1.05, 1.8, 3.7, 5.1], "RPBE": [0.04, 1.0, 2.4, 4.2, 5.5], "bonds_at_the_saddle": "C–C 2.08 Å", "log10_prefactor": 13.0}, {"step": "CHC* + H* → CH2C*", "times": "3", "rev-vdW-DF2": [0.52, 1.07, 1.6, 3.6, 5.0], "r²SCAN+rVV10": [0.59, 1.12, 1.1, 3.2, 4.7], "optB88-vdW": [0.48, 1.12, 1.0, 3.2, 4.6], "RPBE": [0.3, 1.01, 2.2, 4.1, 5.4], "bonds_at_the_saddle": "C–H 1.27 Å", "log10_prefactor": 13.0}, {"step": "CH2C* + H* → CH2CH*", "times": "3", "rev-vdW-DF2": [0.44, 0.75, 4.7, 6.1, 7.1], "r²SCAN+rVV10": [0.48, 0.8, 4.2, 5.7, 6.8], "optB88-vdW": [0.46, 0.79, 4.3, 5.8, 6.8], "RPBE": [0.35, 0.7, 5.2, 6.6, 7.5], "bonds_at_the_saddle": "C–H 1.57 Å", "log10_prefactor": 12.7}, {"step": "CH2CH* + H* → C2H4*", "times": "3", "rev-vdW-DF2": [0.73, 1.06, 1.8, 3.7, 5.1], "r²SCAN+rVV10": [0.72, 1.11, 1.3, 3.3, 4.7], "optB88-vdW": [0.74, 1.11, 1.2, 3.3, 4.7], "RPBE": [0.7, 1.14, 1.0, 3.1, 4.5], "bonds_at_the_saddle": "C–H 1.51 Å", "log10_prefactor": 13.1}, {"step": "C2H4* → C2H4(g)", "times": "3", "rev-vdW-DF2": [0.31, 0.31, 13.0, 13.1, 13.1], "r²SCAN+rVV10": [0.42, 0.42, 12.7, 13.1, 13.1], "optB88-vdW": [0.23, 0.23, 13.0, 13.1, 13.1], "RPBE": [-0.53, 0.0, 13.0, 13.1, 13.1], "log10_prefactor": 15.8}]}]}, "competing_reactions": {"fastest_steps_of_each_reactant_and_ligand": {"Ti(C6H6)2*": [{"step": "Ti(C6H6)2* → Ti(C6H6)2(g)", "rev-vdW-DF2": [0.73, 0.73, 9.6, 10.8, 11.5], "r²SCAN+rVV10": [0.75, 0.75, 9.4, 10.6, 11.4], "optB88-vdW": [0.83, 0.83, 8.5, 9.9, 10.8], "RPBE": [-0.14, 0.0, 13.0, 13.1, 13.1], "log10_prefactor": 17.2}, {"step": "Ti(C6H6)2* → Ti(cyclo[CCHCHCHCHCH])(C6H6)* + H*", "rev-vdW-DF2": [-1.11, 0.73, 5.7, 6.8, 7.6], "r²SCAN+rVV10": [-1.24, 0.74, 5.6, 6.7, 7.5], "optB88-vdW": [-1.12, 0.73, 5.7, 6.8, 7.6], "RPBE": [-0.65, 0.86, 4.3, 5.7, 6.6], "bonds_at_the_saddle": "C–H 1.53 Å", "log10_prefactor": 13.2}, {"step": "Ti(C6H6)2* → Ti(C6H6)* + C6H6*", "values": "as above"}], "AlCl3*": [{"step": "AlCl3* → AlCl2* + Cl*", "values": "as above"}, {"step": "AlCl3* → AlCl3(g)", "rev-vdW-DF2": [2.0, 2.0, -4.1, -0.6, 1.9], "r²SCAN+rVV10": [2.12, 2.12, -5.4, -1.6, 1.0], "optB88-vdW": [2.0, 2.0, -4.1, -0.5, 1.9], "RPBE": [1.22, 1.22, 4.2, 6.3, 7.7], "log10_prefactor": 17.0}], "H2*": [{"step": "H2* → H2(g)", "values": "as above"}, {"step": "H2* → 2 H*", "values": "as above"}], "C6H6*": [{"step": "C6H6* → C6H6(g)", "values": "as above"}, {"step": "C6H6* → cyclo[CCHCHCHCHCH]* + H*", "rev-vdW-DF2": [0.2, 1.37, -0.4, 1.9, 3.4], "r²SCAN+rVV10": [0.19, 1.43, -1.0, 1.4, 3.0], "optB88-vdW": [0.23, 1.43, -1.0, 1.4, 3.0], "RPBE": [0.35, 1.4, -0.7, 1.6, 3.2], "bonds_at_the_saddle": "C–H 1.45 Å", "log10_prefactor": 13.9}, {"step": "C6H6* → CHCHCHCHCHCH*", "rev-vdW-DF2": [0.41, 1.31, -1.2, 0.8, 2.3], "r²SCAN+rVV10": [0.36, 1.33, -1.4, 0.6, 2.1], "optB88-vdW": [0.57, 1.53, -3.6, -1.2, 0.6], "RPBE": [1.31, 2.2, -10.8, -7.1, -4.4], "bonds_at_the_saddle": "C–C 1.99 Å", "log10_prefactor": 12.3}]}, "the_precursor_alone": {"about": "One dose and purge of the precursor on the clean face at 400 °C, in rev-vdW-DF2's simulation.", "gases_given_off_less_taken_up_per_nm2": {"H2(g)": 2.2, "Ti(C6H6)2(g)": -0.38}, "left_on_each_nm2": {"C*": 4.4, "Ti*": 0.16, "C2*": 0.064}, "one_of_its_routes": "1/2 TiAl(s) + Ti(C6H6)2(g) → 1/2 Ti3Al(s) + 6 H2(g) + 12 C*", "steps": [{"step": "Ti(C6H6)2(g) → Ti(C6H6)2*", "values": "as above"}, {"step": "Ti(C6H6)2* → Ti(cyclo[CCHCHCHCHCH])(C6H6)* + H*", "values": "as above"}, {"step": "Ti(cyclo[CCHCHCHCHCH])(C6H6)* → Ti(C6H6)* + cyclo[CCHCHCHCHCH]*", "rev-vdW-DF2": [-0.19, 0.16, 11.0, 11.3, 11.5], "r²SCAN+rVV10": [-0.13, 0.22, 10.4, 10.8, 11.1], "optB88-vdW": [-0.17, 0.16, 11.0, 11.3, 11.5], "RPBE": [-0.4, 0.11, 11.5, 11.7, 11.9], "bonds_at_the_saddle": "Ti–C 3.30 Å", "log10_prefactor": 12.7}, {"step": "Ti(C6H6)* → Ti(cyclo[CCHCHCHCHCH])* + H*", "values": "as above"}, {"step": "Ti(cyclo[CCHCHCHCHCH])* → Ti* + cyclo[CCHCHCHCHCH]*", "values": "as above"}, {"step": "cyclo[CCHCHCHCHCH]* → CHCHCHCHCHC*", "times": "2", "values": "as above"}, {"step": "CHCHCHCHCHC* → CHCHCHCHC* + CH*", "times": "2", "values": "as above"}, {"step": "CHCHCHCHC* → CCHCHCHC* + H*", "times": "2", "values": "as above"}, {"step": "CCHCHCHC* → CHCHC* + CHC*", "times": "2", "values": "as above"}, {"step": "CHCHC* → CHC* + CH*", "times": "2", "values": "as above"}, {"step": "CHC* → CH* + C*", "times": "4", "values": "as above"}, {"step": "CH* → C* + H*", "times": "8", "values": "as above"}, {"step": "2 H* → H2*", "times": "6", "values": "as above"}, {"step": "H2* → H2(g)", "times": "6", "values": "as above"}, {"step": "Ti* → Ti(s)", "values": "as above"}, {"step": "3/2 TiAl(s) → 1/2 Ti3Al(s) + Al*", "times": "1/3", "values": "as above"}, {"step": "3 Ti(s) + Al* → Ti3Al(s)", "times": "1/3", "values": "as above"}]}, "by_thermodynamics": {"about": "Each reactant's most favourable overall reaction by itself or with the film, whatever its rate, among the calculated solids and this network's gases, by rev-vdW-DF2's free energy at 300 °C.", "Ti(C6H6)2": {"reaction": "34 TiAl(s) + Ti(C6H6)2(g) → 17 TiAl2(s) + 6 TiH2(s) + 12 TiC(s)", "electronic energy, and free energy at 200, 300 and 400 °C with each gas at 1 bar, in eV": {"rev-vdW-DF2": [-26.85, -25.67, -25.19, -24.73], "r²SCAN+rVV10": [-28.77, -27.59, -27.11, -26.65], "optB88-vdW": [-27.02, -25.85, -25.37, -24.91], "RPBE": [-19.79, -18.62, -18.14, -17.68]}, "agreement": "The functionals agree on the sign at 300 °C, where they differ by up to 8.97 eV, or 37% of its mean size."}, "AlCl3": {"reaction": "4 TiAl(s) + AlCl3(g) → 5/2 TiAl2(s) + 3/2 TiCl2(s)", "electronic energy, and free energy at 200, 300 and 400 °C with each gas at 1 bar, in eV": {"rev-vdW-DF2": [-2.17, -0.99, -0.77, -0.54], "r²SCAN+rVV10": [-2.38, -1.2, -0.97, -0.75], "optB88-vdW": [-2.23, -1.05, -0.82, -0.59], "RPBE": [-0.63, 0.55, 0.78, 1.0]}, "agreement": "The functionals disagree on the sign at 300 °C, where they differ by up to 1.75 eV, or 210% of its mean size."}, "H2": {"reaction": "2 TiAl(s) + H2(g) → TiAl2(s) + TiH2(s)", "electronic energy, and free energy at 200, 300 and 400 °C with each gas at 1 bar, in eV": {"rev-vdW-DF2": [-1.23, -0.45, -0.31, -0.16], "r²SCAN+rVV10": [-1.34, -0.57, -0.42, -0.27], "optB88-vdW": [-1.23, -0.45, -0.31, -0.16], "RPBE": [-0.86, -0.08, 0.07, 0.22]}, "agreement": "The functionals disagree on the sign at 300 °C, where they differ by up to 0.49 eV, or 177% of its mean size."}}, "decomposition_in_the_gas": {"method": "Single points in Gaussian bases in our DFT code, on PBE0-D3(BJ) structures, for the single steps that a search with the learned potential OrbMol-v2 found likeliest. Saddles have transition-state theory's rates, and bonds that break without one a ceiling, from rejoining at every collision. The rates are for 10 Pa of the vapour in 100 Pa of N2, and are forward ones alone, so less is lost where the products rejoin. Surfaces, chains and routes of several steps aren't counted, and can be far faster. Against 5 measured rates of silanes' and aluminium alkyls' eliminations at high pressure, the rates were off by a mean factor of 18.1 in ωB97M-V, 19.8 in PBE0-D3(BJ) and 86.0 in r²SCAN-D4. As free-energy barriers, in ωB97M-V, 8 differences between them of over 0.2 eV (0.68 on average) were 29% off, and 100% had the right sign. So ωB97M-V missed our pass mark (tenfold, with differences under 50% off and 85% right in sign). No transition metal's rate was checked, nor the slowing at low pressure. These rates aren't in the simulation.", "Ti(C6H6)2": {"fastest_at_400_°C": "Ti(C6H6)2 → Ti(C6H6) + C6H6", "doubts": ["Some of these results are doubtful; see the notes after them."], "log10 of a ceiling on the calculated channels' forward rate per second at 200, 300 and 400 °C": {"ωB97M-V": [-10.7, -5.3, -1.5], "PBE0-D3(BJ)": [-13.1, -7.3, -3.2], "r²SCAN-D4": [-14.2, -8.2, -4.0], "ωB97M(2)": [-18.5, -11.7, -7.0], "CCSD(T)": [-18.9, -12.1, -7.3]}, "notes_on_the_results": {"doubts": ["The fastest channel, Ti(C6H6)2 → Ti(C6H6) + C6H6, needs a change of spin, so its real rate may be lower by many powers of ten.", "ωB97M-V's energy of Ti(C6H6)2 → Ti(C6H6) + C6H6 is 75 kJ/mol below CCSD(T)'s 360 (both electronic), so the main value is unsure.", "The energy of Ti(C6H6)2 → Ti(C6H6) + C6H6 by ωB97M(2) lies 39 kJ/mol outside the other functionals' 286 to 318 (all electronic). Either side may be wrong."]}}, "AlCl3": {"fastest_at_400_°C": "AlCl3 → AlCl2 + Cl", "log10 of a ceiling on the calculated channels' forward rate per second at 200, 300 and 400 °C": {"ωB97M-V": [-40.4, -30.4, -24.0], "PBE0-D3(BJ)": [-38.6, -28.8, -22.6], "r²SCAN-D4": [-38.8, -29.1, -22.9], "ωB97M(2)": [-39.3, -29.6, -23.4], "CCSD(T)": [-39.3, -29.6, -23.4]}, "notes_on_the_results": {"doubts": ["The splitting of Al2Cl6 isn't counted as decomposition. In ωB97M-V, 0.134% of the formula units in 10 Pa are single AlCl3 at 100 °C, and 99.8% at 400 °C. The total lacks their reactions with each other, and the oligomers' own channels."]}}, "H2": {"fastest_at_400_°C": "H2 → 2 H", "log10 of a ceiling on the calculated channels' forward rate per second at 200, 300 and 400 °C": {"ωB97M-V": [-39.8, -31.6, -25.8], "PBE0-D3(BJ)": [-38.0, -30.1, -24.5], "r²SCAN-D4": [-39.4, -31.3, -25.6], "ωB97M(2)": [-39.8, -31.6, -25.8], "CCSD(T)": [-40.2, -31.9, -26.1]}}}}, "simulated_growth": {"about": "Simulated every 25 °C. Growth is the metal's atoms a nm² in the last cycle, and counts from 0.15. It's unlimited, as in chemical vapour deposition, if it's over 30 or if a dose of the precursor by itself still deposits over a quarter as much after 200 to 1,900 s of it, on the shared steps, which lack any traps or routes that this cycle's add. That deposit may then still be changing, by tenfold or more. What one reactant deposits otherwise is named at about that share, and etching is a net loss of the metal. Such rates assume an endless supply of gas. Self-limited growth needn't be saturated, since the cycle may clear the residues that stop a reactant by itself. A window is where growth is self-limited, the metal's share of the deposit is within 9 at.% of the film's, the precursor doesn't go on depositing with its residues, and no foreign solid is named. One is named only if it's favoured at the end of every dose (in unlimited growth, of the precursor's), among the elements and the incomplete set of compounds, nearly all binary, that were calculated. The face also has to hold over one atom a nm² of each of its foreign elements, even if only in whole ligands, so a solid may be favoured within a window too. Of several, the one that gains most for each of its atoms is named, though another may be more stable. All four functionals put every checked deposition from a halide, a carbonyl or RuO4 too far uphill, by about half of its enthalpy's mean size, so a lack of growth, or etching, may be false even where they agree.", "doubt": "The precursor's carbon has no sink in the model's main runs, so any that stays shuts the face, and limits the growth by assumption. A lack of deposition by the precursor alone, or a window's upper end, is therefore no sign that it's stable. In the other limit, if its carbon can also become graphite with no barrier, which may be too easy, the precursor alone first goes on depositing at 325 °C in rev-vdW-DF2. Only bare C atoms and chains become graphite, so any other fragments can jam the face, and delay that by over 100 K. In rev-vdW-DF2 at 325 to 400 °C a dose converts or removes nearly all of the main solid in the one layer within reach, so with a deeper reach it might go on. Near or below the simulated amounts of C* and Cl*, DFT's layers rebuild the face or react, so their saturation is unsure, and a real face may go on reacting.", "rev-vdW-DF2": {"outcomes": {"50 to 175 °C": "no growth of TiAl, with solid TiC favoured", "200 to 300 °C": "etching, with solid TiC favoured", "325 °C": "etching, with solid TiC favoured; a dose converts or removes nearly all of the main solid within reach, so the amounts may depend on that assumed depth", "350 to 650 °C": "etching, with solid C favoured; a dose converts or removes nearly all of the main solid within reach, so the amounts may depend on that assumed depth"}, "°C": [100, 150, 200, 250, 300, 350, 400], "Ti in a cycle": [0, -0.024, -0.27, -0.57, -1.7, -7.5, -7.5], "Al in a cycle": [0, -0.024, -0.27, -0.57, -1.7, -7.5, -7.5], "Ti from the precursor alone, with no sink for its carbon": [0, 0, 0, 0, 0.018, 0, 0], "Ti from the precursor alone, if its residues can form solids, and its carbon graphite, with no barrier": [0, 0, 0, 0, 0.044, 0.49, 1.8], "C left in broken ligands by its first dose": [5.4, 5.2, 5.1, 4.8, 3.8, 3.9, 4.5], "at_175_°C_where_the_cycles_give_no_growth": {"left_on_each_nm2": {"H*": 4.6, "AlCl2*": 3.1, "C*": 1.9, "Ti(C6H6)*": 1.4}}}, "r²SCAN+rVV10": {"outcomes": {"50 to 225 °C": "no growth of TiAl, with solid TiC favoured", "250 to 350 °C": "etching, with solid TiC favoured", "375 °C": "no growth of TiAl, with solid TiC favoured", "400 to 450 °C": "etching, with solid TiC favoured", "475 °C": "etching, with solid TiC favoured; a dose converts or removes nearly all of the main solid within reach, so the amounts may depend on that assumed depth", "500 to 650 °C": "etching, with solid C favoured; a dose converts or removes nearly all of the main solid within reach, so the amounts may depend on that assumed depth"}, "°C": [100, 150, 200, 250, 300, 350, 400], "Ti in a cycle": [0, -0.012, -0.033, -0.17, -0.4, -0.24], "Al in a cycle": [0, 0.012, -0.033, -0.17, -0.4, -0.24], "Ti from the precursor alone, with no sink for its carbon": [0, 0, 0, 0, 0, 0.02, 0], "Ti from the precursor alone, if its residues can form solids, and its carbon graphite, with no barrier": [0, 0, 0, 0, 0], "C left in broken ligands by its first dose": [5.6, 5.4, 5.1, 4.9]}, "optB88-vdW": {"outcomes": {"50 to 150 °C": "no growth of TiAl, with solid TiC favoured", "175 to 275 °C": "etching, with solid TiC favoured", "300 °C": "etching, with solid TiC favoured; a dose converts or removes nearly all of the main solid within reach, so the amounts may depend on that assumed depth", "325 to 650 °C": "etching, with solid C favoured; a dose converts or removes nearly all of the main solid within reach, so the amounts may depend on that assumed depth"}, "°C": [100, 150, 200, 250, 300, 350, 400], "Ti in a cycle": [0, -0.051, -0.4, -0.78, -6.7, -7.5, -7.5], "Al in a cycle": [0, -0.051, -0.4, -0.78, -6.7, -7.5, -7.5], "Ti from the precursor alone, with no sink for its carbon": [0, 0, 0, 0, 0.016, 0, 0], "Ti from the precursor alone, if its residues can form solids, and its carbon graphite, with no barrier": [0, 0, 0, 0, 0.07, 0.81, 2.8], "C left in broken ligands by its first dose": [7.8, 8.7, 8.5, 7.6, 6.7, 7.4, 9.7], "at_150_°C_where_the_cycles_give_no_growth": {"left_on_each_nm2": {"H*": 4.4, "Ti(C6H6)*": 1.6, "C*": 1.5}}}, "RPBE": {"outcomes": {"50 to 200 °C": "no growth of TiAl", "225 to 250 °C": "etching", "275 to 650 °C": "etching; a dose converts or removes nearly all of the main solid within reach, so the amounts may depend on that assumed depth"}, "°C": [100, 150, 200, 250, 300, 350, 400], "Ti in a cycle": [0, -0.0073, -0.092, -1.4, -7.5, -7.5, -7.5], "Al in a cycle": [0, -0.0073, -0.092, -1.4, -7.5, -7.5, -7.5], "Ti from the precursor alone, with no sink for its carbon": [0, 0, 0, 0, 0, 0, 0], "Ti from the precursor alone, if its residues can form solids, and its carbon graphite, with no barrier": [0, 0, 0, 0, 0, 0, 0], "C left in broken ligands by its first dose": [0, 0, 0, 0, 0, 0, 0], "at_200_°C_where_the_cycles_give_no_growth": {"left_on_each_nm2": {"AlCl*": 0.88, "Al*": 0.72, "H*": 0.38}}}, "rev-vdW-DF2, if every adsorbate crowds every other": {"50 to 250 °C": "no growth of TiAl, with solid TiC favoured", "275 to 325 °C": "etching, with solid TiC favoured", "350 to 400 °C": "etching, with solid TiC favoured; a dose converts or removes nearly all of the main solid within reach, so the amounts may depend on that assumed depth", "425 to 650 °C": "etching, with solid C favoured; a dose converts or removes nearly all of the main solid within reach, so the amounts may depend on that assumed depth"}, "rev-vdW-DF2, if a metal atom can join or leave the film with one halogen, as at a kink": {"50 to 150 °C": "no growth of TiAl, with solid TiC favoured", "175 to 275 °C": "etching, with solid TiC favoured", "300 to 325 °C": "etching, with solid TiC favoured; a dose converts or removes nearly all of the main solid within reach, so the amounts may depend on that assumed depth", "350 to 650 °C": "etching, with solid C favoured; a dose converts or removes nearly all of the main solid within reach, so the amounts may depend on that assumed depth"}}, "one_simulated_cycle": {"about": "Cycle 100 of rev-vdW-DF2's simulation at 400 °C, on each nm². Only the largest amounts are given.", "doses": [{"dose": "Ti(C6H6)2", "gases_given_off_less_taken_up": {"AlCl(g)": 0.071, "TiCl4(g)": 0.046, "H2(g)": 0.013}, "left_after_its_purge": {"C*": 12, "TiCl2*": 0.77, "Al*": 0.18, "AlCl*": 0.1}, "change_in_solids": {"TiAl(s)": -1.3, "TiAl2(s)": 0.41, "Al3Ti(s)": 0.054}}, {"dose": "AlCl3", "gases_given_off_less_taken_up": {"AlCl(g)": 30, "AlCl3(g)": -22, "TiCl4(g)": 7.5, "[AlCl3]2(g)": -0.25, "AlHCl2(g)": 0.014}, "left_after_its_purge": {"C*": 12, "Cl*": 8.8}, "change_in_solids": {"TiAl(s)": -6.2, "TiAl2(s)": -0.41, "Al3Ti(s)": -0.054}}, {"dose": "H2", "gases_given_off_less_taken_up": {"HCl(g)": 6.7, "H2(g)": -3.4}, "left_after_its_purge": {"C*": 12, "Cl*": 2.1}, "change_in_solids": {}}]}, "simulated_window_up_to_400_°C": {"rev-vdW-DF2": "none", "r²SCAN+rVV10": "none", "optB88-vdW": "none", "RPBE": "none", "agreement": "No functional has one.", "rev-vdW-DF2, if every adsorbate crowds every other": "none", "rev-vdW-DF2, if a metal atom can join or leave the film with one halogen, as at a kink": "none"}}